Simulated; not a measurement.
{"formula": "Y12Ni6Sb", "space_group": "Im-3", "property": "electric field gradients and quadrupole couplings", "method": {"name": "r²SCAN", "program": "our DFT code", "known_error": "In our tests on 74 crystals, none a known magnet or with a U, 83 quadrupole couplings lay typically 10% from the measured ones, but small ones can be far off, and in four salts with nearly degenerate d orbitals Fe's Mössbauer splittings were mostly 1.6 to 3 times too large."}, "notes": ["The gradients are for atoms at rest. Vzz is the tensor's principal value of largest size. A coupling is the size of eQVzz/h, for the isotope's tabulated quadrupole moment Q (Stone, IAEA, INDC(NDS)-0833, 2021).", "Spin–orbit coupling is left out, which can move the gradients at and beside Sb. In our tests it moved some heavy elements' by next to nothing, and Bi's in Bi₂Se₃ by over half.", "The gradient at Ni is less sure than the known error says. In our repeats of gradients over 0.3 × 10²¹ V/m² that passed our other checks, our DFT code's and VASP's sizes differed by over a quarter at 17 of 48 sites of Ni and 12 of 44 of Ir, against 4% of all others.", "The gradients are those of the magnetic state, whose order, uneven filling of the orbitals or slight distortion can give a site a gradient or an asymmetry that the structure's symmetry forbids. Where it makes a site's atoms differ, the largest is given. An NQR line leaves out the hyperfine field of that order, which would split it."], "caution": "Some of these results are doubtful; see the notes after them.", "structure": {"cell": {"a": 9.74}, "sites": [["Y", "24g", 0, 0.1891, 0.3064], ["Ni", "12e", 0.1214, 0, 0.5], ["Sb", "2a", 0, 0, 0]], "relaxed_in": "r²SCAN", "starting_structure": "a calculated one from the Alexandria database"}, "values": {"sites": {"Y": {"Vzz_1e21_V_per_m2": -4.99, "asymmetry": 0.42}, "Ni": {"Vzz_1e21_V_per_m2": 6.49, "asymmetry": 0.95, "Vzz_axis": "along ⟨100⟩", "isotope": "61Ni", "quadrupole_coupling_size_MHz": 25.4, "highest_NQR_line_MHz": 14.5}, "Sb": {"Vzz_1e21_V_per_m2": 0.0}}}, "ground_state": {"method": "r²SCAN", "program": "our DFT code", "energy_above_hull_meV_per_atom": 0, "magnetic_order": "ferromagnetic", "kind_of_order_is_decided_in_this_method": false}, "notes_on_the_results": {"notes": ["By Löwdin's projections, Ni's d orbitals hold 8.89 electrons, and dxy + dx²−y² − (dxz + dyz)/2 − dz² is +0.02, with z along the axis of Vzz. These counts move charge from anions to cations, so they compare only between sites with like neighbours, and to about 0.03 electron. A positive imbalance makes Vzz more positive, but uneven p orbitals, which aren't counted, often outweigh it.", "At Y, a coarser mesh of k-points may change the gradient by up to a quarter, or by 0.04 × 10²¹ V/m² where it is small.", "Where the asymmetry is near 1, Vzz's sign and axis say little.", "The remaining notes are on the crystal's structure and ground state.", "The magnetic order is undecided, since a rougher run with opposed spins, which are slight within the atomic spheres, ended near or below parallel spins and wasn't followed up. DFT often gives a metal weak moments that the real one lacks, so this one's may not be real."]}, "run_times": {"this_property": ["Our DFT code, r²SCAN single point with electric field gradients, 2 runs (19 atoms, spin-polarised): 44 s (6×6×6 k-mesh) and 76 s (8×8×8 k-mesh) on 16 vCPUs (AMD EPYC).", "Our DFT code, r²SCAN single point (19 atoms, 6×6×6 k-mesh, spin-polarised): 52 s on 16 vCPUs (AMD EPYC).", "Together these used 46 vCPU-minutes."]}}